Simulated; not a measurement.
{"material": "amorphous SiO₂/largely crystalline HfO₂ with an oxide layer of P, at 10.9×10¹⁴ cations/cm²", "family": "thinner and thicker dipole layers between amorphous silica and largely crystalline hafnia", "design": {"dopant": "P", "codopant": null, "share": 50, "cations": 12}, "added_cations_1e14_per_cm2": {"P": 10.88}, "method": "Learned potentials made this structure. NEP89 quenched the two films, and PET-MAD relaxed them, and then, with every mass set to 25 u, melted the middle of the stack at 5000 K, held it at 3200 K for 4.5 ps, cooled it to 1400 K in 9 ps and then to 100 K, and relaxed it. r²SCAN at 500 eV (PAW, Γ point, dipole correction) then relaxed it for up to 12 steps, towards 0.12 eV/Å. Atoms tagged 0 stayed where the potentials put them, and those tagged 2 moved as one body. The undoped stacks' and crystalline oxides' values were calculated beforehand in the DFT code, with the same PAW files. A threshold shift is the vacuum step of a blank, which is the same stack with a layer of HfO₂, less this stack's. In trials with P alone, at eight cations a cell, no chain of bonds joined the silica to the hafnia in 3 of 16 cells. The shift of such a cell is that of two separate faces with the oxide between them, and not of a bonded gate stack. The blank's layer has as many cations as this one. What HSE06 adds to the blank is taken from a blank with eight. No cell was tested for whether bonds still join the silica to the hafnia.", "check_against_measurements": "At this dose the method failed its check. With La, Al and Y, mean shifts from the blank were 0.37 V off, where predicting no shift gives 0.29, though the three came out in the measured order. From the stack with no layer, which wasn't the check's zero, they were 0.20 V off. The measured values were interpolated or scaled from other doses, and the other elements and quantities are unchecked at this one. No measured shift was compared for P.", "limits": "There is no silicon channel, gate metal or fixed charge, and the layer was put at the interface by hand. The potentials have no explicit long-range electrostatics. PET-MAD's energies favour large dipoles more than r²SCAN's do, so it probably exaggerates differences between layers. The slab's free faces can set its gap. The melt's height is fixed by an assumed volume for each oxide, which the added thickness mostly repeats.", "note": "This is one small glass. Its step scatters from glass to glass by 0.6 to 1.2 V, depending on the layer, so only the mean of many is a prediction. A state's shares are as the DFT code divides it among the atoms, and another division would give other shares.", "zero_of_the_shifts": "The blank only adds HfO₂ to HfO₂, which should shift nothing, yet its vacuum step lies 0.41 ± 0.05 V from that of the stack with no layer, for an unknown cause. So the zero of these shifts is unsure by about that much, and those from the blank were mostly more negative than the measured ones.", "threshold_shift_of_all_cells_V": {"mean": -1.039, "standard_error": 0.156, "cells": 119, "mean_from_the_stack_with_no_layer": -0.634}, "r2SCAN": {"vacuum_step_hafnia_less_silica_eV": -1.223, "slab_gap_eV": 4.232, "highest_filled_state_shares": {"O": 0.95, "Si": 0.0, "Hf": 0.05, "P": 0.01}, "lowest_empty_state_shares": {"O": 0.4, "Si": 0.0, "Hf": 0.6, "P": 0.0}, "threshold_shift_V": 0.479, "largest_force_left_eV_per_angstrom": 1.15, "dopants": {"P": {"effective_coordination_number": 3.8, "oxygen_bond_angstrom": 1.528, "share_of_its_oxygens_on_Si": 0.21, "share_of_its_oxygens_on_Hf": 0.58}}, "Si_O_Si_bridges": 44, "oxygens_on_one_Si": 9, "O_O_bonds": 0}, "structure_from_the_learned_potentials": {"cell_angstrom": [10.5, 10.5, 32.0], "elements": "O O O Si O Si O Si O O O Si Si O Si O Si O O Si O O O Si Si O O O Si Si O Si O Si O Si O Si O Si O O Si O Si O O O O Si O O O O O O O O O O Si O Si O Si O O O O O Si O Hf Hf O Hf O O O O O O Hf O Hf Hf O Hf O Hf O O O O O Hf Hf Hf O O Hf O Hf O O O O Hf Hf O O O Hf O O O Hf O O Hf O O O Hf O O O O O O Hf O Hf O O O Hf O O Hf O O Hf O O P P O P O O P O O P O O O P O O P O O O O P O O O O O P O O O O O O O O O O P P P", "tags": "111010011010001111101001000000111001010101100100101101010011110010001110222112122122121111221112111212121121212122121122212221212111212212121221111111111111111111111111111111111111111111", "positions_angstrom": [[2.296, 5.644, 9.728], [3.923, 1.903, 11.756], [4.33, 0.331, 9.685], [3.048, 6.274, 8.433], [5.928, 6.087, 10.022], [3.704, 4.766, 5.968], [3.866, 1.414, 7.478], [4.346, 0.432, 11.3], [1.286, 10.499, 13.291], [5.513, 8.206, 5.353], [6.784, 4.781, 12.226], [8.765, 9.824, 6.286], [5.03, 0.634, 8.295], [2.208, 0.648, 5.53], [2.694, 8.462, 11.362], [5.884, 0.101, 11.661], [5.672, 7.311, 9.002], [1.21, 7.902, 11.849], [8.778, 1.707, 9.737], [8.962, 6.721, 6.477], [8.951, 6.278, 16.529], [8.94, 5.704, 7.757], [10.147, 10.12, 5.442], [3.601, 5.877, 12.835], [7.987, 1.631, 8.273], [7.657, 6.452, 5.507], [0.04, 3.918, 8.914], [5.44, 9.821, 7.404], [5.764, 9.775, 5.797], [8.961, 4.293, 8.553], [3.568, 7.178, 11.851], [6.719, 9.318, 11.198], [0.526, 0.392, 9.914], [3.611, 1.467, 5.878], [2.461, 5.691, 5.365], [6.27, 5.053, 13.737], [8.666, 0.412, 7.476], [10.171, 1.645, 10.605], [1.766, 6.825, 7.612], [0.97, 9.512, 9.174], [6.324, 6.992, 7.551], [7.93, 4.417, 9.83], [3.852, 3.324, 10.953], [6.371, 1.542, 8.345], [6.106, 6.777, 5.945], [8.308, 9.707, 11.041], [8.414, 3.063, 7.623], [5.112, 5.533, 5.542], [3.457, 9.746, 11.95], [1.471, 6.856, 6.003], [6.171, 8.61, 9.851], [2.344, 8.937, 9.834], [4.819, 0.511, 5.202], [3.593, 4.484, 12.053], [8.879, 8.308, 6.882], [5.353, 3.591, 10.334], [3.632, 4.993, 7.589], [3.628, 3.132, 5.556], [10.478, 8.176, 9.686], [0.439, 3.024, 11.028], [8.615, 8.825, 12.399], [7.042, 8.391, 12.552], [1.202, 9.896, 5.948], [1.726, 8.403, 5.468], [6.532, 4.694, 10.603], [1.096, 9.805, 7.552], [4.09, 7.516, 8.632], [7.354, 10.024, 5.469], [9.381, 9.693, 13.557], [2.598, 3.295, 9.946], [1.196, 4.268, 10.045], [10.402, 6.494, 5.735], [4.118, 9.459, 26.365], [9.374, 9.454, 26.377], [5.264, 0.706, 26.799], [2.52, 9.584, 22.546], [1.778, 1.055, 23.119], [0.338, 2.454, 24.98], [1.673, 1.611, 16.067], [5.59, 5.958, 24.98], [5.26, 4.209, 26.794], [4.206, 4.369, 22.512], [4.114, 5.956, 26.364], [8.12, 2.454, 24.794], [3.282, 1.531, 17.466], [1.455, 0.706, 25.262], [2.912, 2.436, 20.86], [5.314, 0.551, 20.62], [4.132, 0.533, 22.348], [8.672, 5.751, 22.634], [0.341, 9.456, 24.981], [8.115, 5.958, 24.793], [6.853, 0.664, 23.243], [9.357, 3.778, 22.856], [5.859, 2.43, 21.397], [1.45, 7.705, 25.258], [5.901, 4.539, 21.242], [3.521, 2.444, 22.79], [9.356, 7.579, 22.996], [2.824, 0.711, 26.737], [0.901, 9.526, 19.852], [0.017, 7.7, 26.792], [3.1, 6.18, 22.622], [5.26, 7.706, 26.795], [1.735, 0.91, 19.144], [10.327, 5.492, 13.749], [8.078, 0.706, 26.755], [10.148, 4.922, 17.338], [4.115, 2.456, 26.366], [2.74, 9.351, 20.608], [2.863, 5.952, 24.775], [1.25, 3.466, 14.415], [1.451, 4.204, 25.259], [2.869, 9.467, 24.777], [9.621, 0.052, 19.294], [5.595, 9.459, 24.985], [7.747, 2.275, 22.687], [7.516, 5.611, 21.071], [2.82, 4.207, 26.733], [9.372, 2.452, 26.376], [0.335, 5.953, 24.976], [0.523, 9.705, 21.841], [8.075, 7.707, 26.75], [6.706, 4.207, 25.276], [0.017, 4.203, 26.794], [6.872, 4.186, 23.104], [2.868, 2.454, 24.776], [9.558, 1.09, 23.108], [2.821, 7.708, 26.727], [6.629, 7.643, 23.006], [9.259, 9.514, 22.928], [1.722, 3.887, 23.113], [9.369, 5.952, 26.375], [2.161, 6.037, 20.85], [8.074, 4.205, 26.75], [8.124, 9.464, 24.794], [0.309, 2.54, 22.461], [0.021, 0.703, 26.797], [1.775, 7.666, 23.174], [6.71, 0.707, 25.279], [10.289, 5.567, 21.352], [5.594, 2.456, 24.986], [6.705, 7.707, 25.277], [5.645, 8.977, 21.031], [0.551, 2.753, 20.411], [1.856, 2.34, 19.745], [0.096, 7.246, 10.969], [10.132, 1.445, 14.563], [0.598, 2.399, 15.388], [0.163, 5.752, 10.769], [8.321, 9.768, 21.226], [0.707, 6.166, 20.328], [3.439, 10.052, 16.788], [2.357, 5.75, 13.897], [8.415, 0.395, 20.16], [4.432, 1.015, 18.967], [6.46, 1.308, 15.239], [4.462, 2.57, 16.253], [5.894, 2.577, 15.651], [4.15, 8.075, 22.856], [10.179, 3.114, 16.37], [2.879, 8.746, 17.264], [2.346, 3.109, 18.51], [7.047, 0.421, 19.49], [3.596, 7.493, 17.129], [6.763, 3.208, 16.872], [6.926, 4.367, 17.919], [8.58, 1.78, 20.84], [1.089, 5.406, 15.983], [5.872, 3.67, 14.525], [9.763, 1.14, 12.135], [7.057, 7.924, 15.984], [5.474, 7.87, 22.039], [1.52, 8.862, 17.877], [4.992, 6.492, 21.405], [0.609, 5.404, 18.984], [5.994, 4.25, 19.098], [8.396, 4.336, 18.28], [0.343, 7.608, 20.007], [4.958, 5.987, 13.697], [7.399, 5.732, 14.696], [6.59, 5.684, 17.113], [9.359, 7.472, 11.87], [10.393, 0.412, 13.34], [1.039, 5.126, 14.468], [7.506, 6.552, 16.046]]}, "structure_after_r2SCAN": {"cell_angstrom": [10.5, 10.5, 32.0], "elements": "O O O Si O Si O Si O O O Si Si O Si O Si O O Si O O O Si Si O O O Si Si O Si O Si O Si O Si O Si O O Si O Si O O O O Si O O O O O O O O O O Si O Si O Si O O O O O Si O Hf Hf O Hf O O O O O O Hf O Hf Hf O Hf O Hf O O O O O Hf Hf Hf O O Hf O Hf O O O O Hf Hf O O O Hf O O O Hf O O Hf O O O Hf O O O O O O Hf O Hf O O O Hf O O Hf O O Hf O O P P O P O O P O O P O O O P O O P O O O O P O O O O O P O O O O O O O O O O P P P", "tags": "111010011010001111101001000000111001010101100100101101010011110010001110222112122122121111221112111212121121212122121122212221212111212212121221111111111111111111111111111111111111111111", "positions_angstrom": [[2.301, 5.615, 9.719], [3.938, 1.91, 11.738], [4.335, 0.329, 9.685], [3.048, 6.274, 8.433], [5.884, 6.054, 9.963], [3.704, 4.766, 5.968], [3.866, 1.414, 7.478], [4.35, 0.432, 11.298], [1.249, 10.478, 13.176], [5.513, 8.206, 5.353], [6.792, 4.844, 12.119], [8.765, 9.824, 6.286], [5.03, 0.634, 8.295], [2.208, 0.648, 5.53], [2.691, 8.49, 11.318], [5.884, 0.096, 11.659], [5.663, 7.309, 8.988], [1.221, 7.917, 11.822], [8.773, 1.721, 9.731], [8.962, 6.721, 6.477], [9.024, 6.339, 16.299], [8.94, 5.704, 7.757], [10.147, 10.12, 5.442], [3.617, 5.903, 12.695], [7.987, 1.631, 8.273], [7.657, 6.452, 5.507], [0.04, 3.918, 8.914], [5.44, 9.821, 7.404], [5.764, 9.775, 5.797], [8.961, 4.293, 8.553], [3.584, 7.192, 11.705], [6.706, 9.311, 11.188], [0.527, 0.423, 9.891], [3.611, 1.467, 5.878], [2.461, 5.691, 5.365], [6.286, 5.185, 13.6], [8.666, 0.412, 7.476], [10.172, 1.668, 10.584], [1.766, 6.825, 7.612], [0.958, 9.537, 9.164], [6.324, 6.992, 7.551], [7.937, 4.42, 9.81], [3.888, 3.302, 10.888], [6.371, 1.542, 8.345], [6.106, 6.777, 5.945], [8.294, 9.694, 11.014], [8.414, 3.063, 7.623], [5.112, 5.533, 5.542], [3.448, 9.756, 11.944], [1.471, 6.856, 6.003], [6.159, 8.596, 9.85], [2.339, 8.969, 9.802], [4.819, 0.511, 5.202], [3.704, 4.498, 11.951], [8.879, 8.308, 6.882], [5.385, 3.533, 10.253], [3.632, 4.993, 7.589], [3.628, 3.132, 5.556], [10.466, 8.212, 9.68], [0.467, 3.03, 11.022], [8.596, 8.816, 12.372], [7.03, 8.378, 12.533], [1.202, 9.896, 5.948], [1.726, 8.403, 5.468], [6.518, 4.678, 10.526], [1.096, 9.805, 7.552], [4.09, 7.516, 8.632], [7.354, 10.024, 5.469], [9.355, 9.697, 13.521], [2.616, 3.271, 9.904], [1.217, 4.246, 10.013], [10.402, 6.494, 5.735], [4.205, 9.539, 25.908], [9.462, 9.534, 25.92], [5.352, 0.786, 26.342], [2.613, 9.678, 22.081], [1.868, 1.136, 22.66], [0.426, 2.534, 24.524], [1.791, 1.506, 15.805], [5.678, 6.038, 24.523], [5.348, 4.289, 26.337], [4.303, 4.462, 22.104], [4.201, 6.036, 25.908], [8.208, 2.534, 24.337], [3.47, 1.456, 17.125], [1.543, 0.786, 24.806], [2.98, 2.556, 20.439], [5.538, 0.629, 20.275], [4.224, 0.636, 21.895], [8.795, 5.826, 22.207], [0.429, 9.536, 24.525], [8.203, 6.038, 24.336], [6.964, 0.722, 22.753], [9.468, 3.835, 22.395], [6.036, 2.535, 20.984], [1.538, 7.785, 24.802], [6.005, 4.641, 20.864], [3.588, 2.547, 22.353], [9.448, 7.67, 22.547], [2.912, 0.791, 26.281], [1.028, 9.577, 19.385], [0.105, 7.781, 26.335], [3.222, 6.293, 22.193], [5.348, 7.787, 26.339], [1.887, 0.963, 18.744], [10.283, 5.332, 13.547], [8.166, 0.787, 26.299], [10.19, 4.938, 17.092], [4.203, 2.536, 25.91], [2.832, 9.35, 20.164], [2.951, 6.033, 24.319], [1.312, 3.412, 14.253], [1.539, 4.284, 24.803], [2.957, 9.547, 24.32], [9.78, 0.151, 18.831], [5.683, 9.539, 24.528], [7.864, 2.364, 22.242], [7.626, 5.706, 20.657], [2.908, 4.288, 26.276], [9.46, 2.532, 25.92], [0.423, 6.033, 24.52], [0.621, 9.808, 21.362], [8.163, 7.787, 26.293], [6.793, 4.287, 24.819], [0.105, 4.283, 26.338], [6.99, 4.285, 22.683], [2.956, 2.534, 24.319], [9.664, 1.162, 22.687], [2.909, 7.788, 26.271], [6.728, 7.733, 22.573], [9.352, 9.607, 22.477], [1.803, 3.931, 22.651], [9.457, 6.032, 25.919], [2.31, 6.16, 20.417], [8.162, 4.286, 26.293], [8.212, 9.544, 24.338], [0.402, 2.59, 21.956], [0.109, 0.783, 26.34], [1.88, 7.753, 22.717], [6.798, 0.788, 24.823], [10.451, 5.662, 20.984], [5.682, 2.536, 24.529], [6.793, 7.787, 24.82], [5.78, 9.053, 20.592], [0.652, 2.846, 19.882], [1.98, 2.422, 19.282], [0.1, 7.266, 10.949], [10.143, 1.439, 14.484], [0.689, 2.35, 15.251], [0.167, 5.789, 10.712], [8.45, 9.857, 20.748], [0.847, 6.255, 19.939], [3.623, 9.985, 16.466], [2.289, 5.726, 13.626], [8.582, 0.498, 19.7], [4.579, 1.048, 18.666], [6.847, 1.496, 14.793], [4.698, 2.335, 15.874], [6.112, 2.603, 15.329], [4.263, 8.187, 22.42], [10.336, 3.073, 16.283], [2.823, 8.707, 16.59], [2.536, 3.133, 18.047], [7.219, 0.572, 19.035], [3.256, 7.452, 16.025], [6.865, 3.225, 16.622], [6.989, 4.406, 17.634], [8.777, 1.863, 20.423], [1.103, 5.402, 15.734], [5.906, 3.816, 14.39], [9.72, 1.148, 12.089], [7.148, 8.038, 15.878], [5.58, 7.959, 21.603], [1.572, 8.876, 17.378], [5.1, 6.592, 20.97], [0.757, 5.431, 18.635], [6.005, 4.297, 18.765], [8.444, 4.384, 18.05], [0.434, 7.667, 19.562], [4.941, 6.071, 13.592], [7.443, 5.917, 14.47], [6.656, 5.724, 16.84], [9.374, 7.481, 11.868], [10.362, 0.406, 13.27], [1.026, 5.054, 14.243], [7.582, 6.659, 15.853]]}, "run_times": ["melt and quench of 2 cells with the learned potential PET-MAD, 64 runs (186 atoms): 3,452 to 8,199 s each on 4 vCPUs (AMD EPYC, Intel Xeon).", "r²SCAN relaxation, 126 runs (186 atoms): 158 to 898 s each on 16 vCPUs (AMD EPYC, Intel Xeon).", "HSE06 single point, 4 runs (186 atoms): 742 to 1,096 s each on 16 vCPUs (AMD EPYC)."]}